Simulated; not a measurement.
{"formula": "Y5Co2B6", "space_group": "R-3m", "property": "magnetic ground state among collinear orders", "method": {"name": "r²SCAN", "program": "dft", "known_error": "On metals of V to Ni other than oxides and halides in our tests, it told rightly whether a magnet has a net moment or is an antiferromagnet in 82 of 96, made strong magnets' net moments 14% too large on average, and gave moments to 13 of 22 that have no magnetic order. Its competing phases and elements may have used any of our builds. Put on one zero, their energies agreed within 0.13 meV per atom in nine of ten, but about one magnetic run in fifty ended in another state."}, "values": {"magnetic_order": "none", "kind_of_order_is_decided_in_this_method": true, "net_moment_μB_per_formula_unit": 0.0}, "structure": {"cell": {"a": 5.396, "c": 23.345}, "sites": [["Y", "3a", 0, 0, 0], ["Y", "6c", 0, 0, 0.2512], ["Y", "6c", 0, 0, 0.4164], ["Co", "6c", 0, 0, 0.1207], ["B", "18g", 0.332, 0, 0.5]], "relaxed_in": "r²SCAN", "starting_structure": "a calculated one, made by putting other elements into a structure from the Materials Project or the Crystallography Open Database and relaxing it with the learned potential PET-OMat"}, "ground_state": {"method": "r²SCAN", "program": "dft", "energy_above_hull_meV_per_atom": 0}, "notes_on_the_results": {"notes": ["No lower state came from starting with parallel or opposed spins."]}}